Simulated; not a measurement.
{"formula": "ZnBeS2", "space_group": "Cm", "property": "refractive index and optical absorption", "method": {"name": "r²SCAN by independent particles, moved to HSE06's gap, without excitons, local fields, phonons or spin–orbit coupling", "program": "dft", "known_error": "In our tests on 54 crystals with direct gaps over 1.2 eV, it missed the refractive index measured below the gap by 3% on average, while Abbe numbers were about a quarter too high, and absorption near the edge was often only half the measured."}, "notes": ["Coordinates of k are in the reciprocal axes of the conventional cell.", "The remaining notes are on the crystal's structure and ground state.", "The gap in r²SCAN is typically 20 to 30% too narrow, by our tests."], "values": {"refractive_index_at_long_wavelengths": 2.25, "electronic_permittivity": 5.08, "refractive_index_at_589_nm": 2.32, "refractive_index_at_589_nm_by_polarisation": {"along b": 2.3, "at 26° from a": 2.32, "at 53° from c": 2.34}, "birefringence_at_long_wavelengths": 0.037, "birefringence_at_589_nm": 0.042, "abbe_number": 27, "onset_of_direct_absorption_at_1_per_μm_eV": 4.72, "onset_above_band_gap_eV": 0.23, "onset_of_direct_absorption_at_10_per_μm_eV": 5.52, "direct_absorption_at_589_nm_per_μm": 0, "efficiency_of_an_ideal_solar_cell_0.5_μm_thick_by_direct_absorption_percent": 0.0}, "structure": {"cell": {"a": 13.436, "b": 3.61, "c": 6.299, "beta": 117.44}, "sites": [["Zn", "2a", 0, 0, 0], ["Zn", "2a", 0.2419, 0, 0.9095], ["Be", "2a", 0.4931, 0, 0.489], ["Be", "2a", 0.7496, 0, 0.4193], ["S", "2a", 0.049, 0, 0.6937], ["S", "2a", 0.3108, 0, 0.3236], ["S", "2a", 0.569, 0, 0.2543], ["S", "2a", 0.8079, 0, 0.7898]], "relaxed_in": "r²SCAN", "starting_structure": "a calculated one from the Alexandria database"}, "ground_state": {"method": "r²SCAN", "program": "dft", "energy_above_hull_meV_per_atom": 42, "magnetic_order": "none"}, "notes_on_the_results": {"notes": ["Every transition is moved up by 0.65 eV, which makes the least direct gap 4.52 eV, as in HSE06. The band gap in HSE06 is 4.48 eV, and without phonons nothing is absorbed between the two.", "The transition across r²SCAN's least direct gap, at a point near k = (0.22, 0, −0.03), is weak: its Kane energy 2|p|²/m is 0.31 eV, as a mean over polarisations. The first transition at that point whose mean Kane energy is 1 eV or more lies 0.37 eV higher.", "Some polarisation reaches 1 per μm at 4.66 eV, and at 4.87 eV all of them do, a spread of 0.22 eV. The first polarisation lies along b and the last nearly perpendicular to the ab plane, 90° apart.", "Up to 12 eV, the mean ε₂, smoothed by 0.1 eV, has a peak of 13 at 7.6 eV.", "The onsets share the error of HSE06's gap. In our tests on crystals other than halides to which it gave 4 to 6 eV, HSE06 missed 14 measured band gaps by 0.4 eV on average, nearly always too narrow, and 28 edges of absorption by as much, either way."]}, "run_times": {"this_property": ["HSE06 single point with band energies (8 atoms, 45 k-points, bands at 8 k-points): 11 s on 16 vCPUs (AMD EPYC).", "r²SCAN single point with independent-particle optics (8 atoms, 135 k-points, 54 bands, k·p interpolation between the k-points): 34 s on 4 vCPUs (AMD EPYC).", "r²SCAN single point with independent-particle optics (8 atoms, 135 k-points, 1 k-point for the optics, 16 empty bands): 13 s on 4 vCPUs (AMD EPYC).", "Together these used 6.1 vCPU-minutes."]}}